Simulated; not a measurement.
{"property": "hyperfine couplings of a paramagnetic defect, as ESR and ENDOR would see them", "host": "zinc-blende GaAs", "formula": "GaAs", "defect": "Ru on a site of Ga", "symbol": "Ru_Ga", "charge": -1, "spin_S": "1", "method": "Every coupling is calculated by DFT, and not measured, in the plane-wave PAW program VASP 6.6.1 (a patched build), with the tensors as in Szász, Hornos, Marsman and Gali (Phys. Rev. B 88, 075202). Each is under its method's name: the screened hybrid HSE06; DD-PBE0, an unscreened hybrid with a share of 1/ε∞ = 0.086 of exact exchange (with ε∞ from r²SCAN in our DFT code); the meta-GGA r²SCAN; or the GGA PBEsol. With less exact exchange a trapped carrier tends to spread further. The cell has 216 sites, on r²SCAN's lattice from our DFT code, with one mean-value k-point, a cutoff of 400 eV and the PAW files As_GW, Ga_GW and Ru_sv_GW. The starting structure and the spin came from an earlier search over sites, shapes and spins, in r²SCAN and HSE06 in our DFT code. HSE06 relaxed it at that spin, aiming at forces under 0.05 eV/Å. Each method was then made self-consistent at that one structure and spin, from HSE06's orbitals. To show the one k-point's error, which is probably smaller in the hybrids, PBEsol was also run on a 2×2×2 Monkhorst–Pack mesh. The contact term includes VASP's perturbative term for the core's polarisation at Ru, which VASP finds with a GGA's potential in every method. It leaves out the frozen core's polarisation at As and Ga. No quadrupole coupling is given for Ga, as the field gradient there depends too much on the PAW file or on spin–orbit coupling. No zero-field splitting is given, since this method can't give one for spins on heavier atoms or on separate anions. The calculation is scalar-relativistic, with no spin–orbit coupling, and so has no g shift and no orbital term. It has no vibrations either. Nuclear spins, moments and abundances are from EasySpin's table, after Stone (IAEA INDC(NDS)-0658 and 0650).", "lab_check": "For transition-metal guests' own nuclei, the method missed its check against 28 measured couplings: HSE06's median error in a coupling's size was 39%, with 8 within 30%. DD-PBE0's was 39%, r²SCAN's 51% and PBEsol's 48%. Even the 16 d³ and d⁵ ions of V to Fe, which have little orbital moment, were all too small in size in HSE06, by 30 to 57%. The 5 d⁷ and d⁸ ions of Co, Ni and Cu, whose orbital term is left out, were all too large, by 15 to 216%. For nuclei other than transition-metal guests' own, the method passed its check against 73 measured couplings of 45 centres: HSE06's median error in a coupling's size was 7%, with 65 within 30%. DD-PBE0's was 7%, r²SCAN's 10% and PBEsol's 19%. HSE06's median error in 16 measured quadrupole couplings' sizes was 8%, and 58 of 71 centres had the point group of their source's model. Signs weren't checked, and many of the measured values were read from abstracts or from others' tables. Another 8 measured centres have no finished calculation.", "known_error": "In tests in HSE06 on a few centres, the largest coupling of the atom with the most spin changed by up to 7% in a cell twice as large (5 centres, in SiC, AlN, Si₃N₄ and HfO₂), by up to 3% with a higher cutoff and finer grids (9 centres), and by under 1% when relaxed further (10). In the first two of those tests, weaker couplings changed by up to 11% and 6%. All of those were at the Γ point. For five more centres in smaller cells of InGaZnO₄, In₂O₃ and ZnO, three of them at a mean-value point, the higher cutoff and finer grids changed none by over 4%. In narrower gaps the spin reaches further, and the errors are larger: for Se⁺ in Si, in PBEsol, 512 sites on a mesh changed the nearest Si's coupling by about 20%, and a weaker one by over a factor of two. Each PAW file was tested on a few small radicals or free ions, against all-electron X2C in PySCF in the same functional, with the coupling's operator by our own code. Each isotope below has VASP's error in a for the worst test with s-like spin, and for the worst with pure p or d spin, whose a comes from polarisation alone, where there was such a test. Those errors are percentages of the all-electron HSE06 value, and a positive one lies on the side away from zero. With p or d spin, much of r²SCAN's and PBEsol's difference from HSE06 in a is this error in the core's treatment, so b and the atoms' spins compare the functionals more fairly. The field gradients weren't tested in that way. Quadrupole couplings of B, Zn, Ga, Ge and In may be somewhat off. Searching 47 defects again, with three times the random moves, found a state that was over 0.1 eV lower at 5 of their 154 stable charges (3%), all in oxides.", "definitions": "Couplings are for H = S·A·I, with the state's whole spin S, and include the sign of the isotope's magnetic moment. The isotropic part a is the contact term. The axial part b is half of the dipolar principal value of largest size, so an axial tensor has a + 2b along its axis and a − b across it. At g = 2, 28.0 MHz splits a line by 1 mT. Vzz is the electric field gradient's principal value of largest size, and η is |Vxx − Vyy|/|Vzz|. In the methods other than HSE06, b and Vzz are from the principal values whose axes lie nearest to HSE06's. An atom's spin is the net spin, in electrons, of all the space that is nearer to it than to any other atom, so a vacancy's is shared among its neighbours. The parts by angular momentum are those within its PAW sphere, which misses much of a diffuse orbital and can take in some of a neighbour's. Places are in Å from the defect's middle. They and the axes are in the Cartesian frame of the primitive cell below. A small v is a vacancy.", "notes": ["Another state, with S = 0, was relaxed too, and in HSE06 lies 0.08 eV above this one, which is too close to tell which is the ground state.", "Spin lies in the d shell of Ru. Except in high-spin d⁵ and octahedral d³, the missing orbital term can change its couplings by up to a factor of three, or even their sign.", "The quadrupole coupling of Ru may be somewhat off, through its PAW file."], "structure_in_HSE06": {"in_words": "One Ru lies on a 4-fold site of Ga, with 4 As at 2.37 to 2.42 Å.", "atoms_as_element_x_y_z_spin": ["Ru 0.00 0.00 0.00 1.30", "As 1.38 1.34 1.39 -0.01", "As -1.35 -1.30 1.50 0.07", "As 1.50 -1.31 -1.36 0.07", "As -1.37 1.46 -1.36 0.08"]}, "spin_on_all_atoms_by_element": {"HSE06": {"As": 0.4, "Ga": 0.3, "Ru": 1.3}, "DD-PBE0": {"As": 0.52, "Ga": 0.36, "Ru": 1.11}, "r²SCAN": {"As": 0.47, "Ga": 0.34, "Ru": 1.19}, "PBEsol": {"As": 0.62, "Ga": 0.42, "Ru": 0.96}, "PBEsol on the mesh": {"As": 0.61, "Ga": 0.42, "Ru": 0.97}}, "isotopes": {"¹⁰¹Ru": {"I": "5/2", "γ/2π_MHz/T": -2.195, "Q_barn": 0.46, "natural_abundance_percent": 17.06, "tests_on_radicals": {"with pure d spin": {"all_electron_a_in_HSE06_MHz": 149, "VASP's_error_percent": {"HSE06": 1, "r²SCAN": 4, "PBEsol": 0}}}}, "⁷⁵As": {"I": "3/2", "γ/2π_MHz/T": 7.315, "Q_barn": 0.314, "natural_abundance_percent": 100.0, "tests_on_radicals": {"with s-like spin": {"all_electron_a_in_HSE06_MHz": 1127, "VASP's_error_percent": {"HSE06": 2, "r²SCAN": -3, "PBEsol": 3}}, "with pure p spin": {"all_electron_a_in_HSE06_MHz": -25.0, "VASP's_error_percent": {"HSE06": 43, "r²SCAN": 218, "PBEsol": -30}}, "VASP's_error_in_b_in_HSE06_percent": 1}}, "⁶⁹Ga": {"I": "3/2", "γ/2π_MHz/T": 10.248, "Q_barn": 0.171, "natural_abundance_percent": 60.108, "tests_on_radicals": {"with s-like spin": {"all_electron_a_in_HSE06_MHz": 1783, "VASP's_error_percent": {"HSE06": 1, "r²SCAN": -4, "PBEsol": 1}}, "with pure p spin": {"all_electron_a_in_HSE06_MHz": -310, "VASP's_error_percent": {"HSE06": 6, "r²SCAN": 39, "PBEsol": 2}}, "VASP's_error_in_b_in_HSE06_percent": 3}}}, "about_the_shells": "No symmetry was imposed on the runs. The approximate point group has those of the crystal's operations that keep the nearby atoms within 0.07 Å (0.2 Å in a flexible network, if its bonds match), and the main spins and their couplings within 15%, in HSE06 or on a mesh if one was run. Spins and tensors are averaged over it, since the supercell and its k-point often have less symmetry than the defect. Where they split like nuclei by more than that, the group found is too low. A shell is the nuclei of one element that lie about as far from the defect's middle and whose principal values match within about 5% of the largest, by symmetry or by chance. Its values are their mean, and its place, neighbours and axis are those of one of them. Only the defect's own atoms, those with the most spin and the most strongly coupled are given, and none that lies nearly as close to the defect's image in the next cell. The values are for one frozen structure, whose spin can be gathered on fewer atoms than ESR finds. A real centre that hops or tunnels between like distortions shows their average, and one on another of the host's sites may differ.", "approximate_point_group": "Cs", "shells": [{"nucleus": "¹⁰¹Ru", "count": 1, "role": "the defect's own and the one with the most spin in HSE06", "place_Å": "0.00 0.00 0.00", "neighbours": "4 As at 2.37 to 2.42 Å", "spin_on_each_atom": {"HSE06": 1.3, "DD-PBE0": 1.115, "r²SCAN": 1.188, "PBEsol": 0.96, "PBEsol on the mesh": 0.966}, "spin_in_its_sphere_in_HSE06": {"s": 0.006, "p": 0.036, "d": 1.015, "f": -0.001}, "isotropic_a_MHz": {"HSE06": 38.4, "DD-PBE0": 27.2, "r²SCAN": 46.0, "PBEsol": 14.7, "PBEsol on the mesh": 14.5}, "core's_part_of_a_in_HSE06_MHz": 13.6, "axial_b_MHz": {"HSE06": 16.2, "DD-PBE0": 14.3, "r²SCAN": 13.8, "PBEsol": 12.7, "PBEsol on the mesh": 9.91}, "principal_values_in_HSE06_MHz": [70.8, 28.6, 15.8], "axis_of_b_in_HSE06": "0.57 0.60 0.57", "quadrupole_coupling_eQVzz/h_MHz": {"HSE06": 166, "DD-PBE0": 144, "r²SCAN": 152, "PBEsol": 125, "PBEsol on the mesh": 97.1}, "η_in_HSE06": 0.17}, {"nucleus": "⁷⁵As", "count": 1, "place_Å": "-1.37 1.46 -1.36", "from_the_nearest_atom_with_the_most_spin_Å": 2.42, "neighbours": "1 Ru at 2.42 Å and 3 Ga at 2.43 to 2.44 Å", "spin_on_each_atom": {"HSE06": 0.082, "DD-PBE0": 0.093, "r²SCAN": 0.089, "PBEsol": 0.098, "PBEsol on the mesh": 0.097}, "spin_in_its_sphere_in_HSE06": {"s": 0.008, "p": 0.009, "d": 0.006}, "isotropic_a_MHz": {"HSE06": 92.5, "DD-PBE0": 89.3, "r²SCAN": 97.1, "PBEsol": 82.3, "PBEsol on the mesh": 65.5}, "axial_b_MHz": {"HSE06": 5.03, "DD-PBE0": 7.01, "r²SCAN": 6.48, "PBEsol": 8.0, "PBEsol on the mesh": 8.81}, "principal_values_in_HSE06_MHz": [103, 87.9, 87.1], "axis_of_b_in_HSE06": "-0.57 0.60 -0.57", "quadrupole_coupling_eQVzz/h_MHz": {"HSE06": -71.6, "DD-PBE0": -58.2, "r²SCAN": -61.6, "PBEsol": -48.2, "PBEsol on the mesh": -51.2}, "η_in_HSE06": 0.09}, {"nucleus": "⁶⁹Ga", "count": 2, "place_Å": "2.87 -2.78 0.01", "from_the_nearest_atom_with_the_most_spin_Å": 4.0, "neighbours": "4 As at 2.43 to 2.46 Å", "spin_on_each_atom": {"HSE06": 0.029, "DD-PBE0": 0.031, "r²SCAN": 0.03, "PBEsol": 0.032, "PBEsol on the mesh": 0.028}, "spin_in_its_sphere_in_HSE06": {"s": 0.011, "p": 0.008, "d": 0.004}, "isotropic_a_MHz": {"PBEsol": 114, "PBEsol on the mesh": 83.4}, "axial_b_MHz": {"HSE06": 2.29, "DD-PBE0": 2.13, "r²SCAN": 2.41, "PBEsol": 1.87, "PBEsol on the mesh": 1.88}, "principal_values_in_HSE06_MHz": [96.6, 90.2, 89.2], "axis_of_b_in_HSE06": "0.37 -0.40 0.84"}, {"nucleus": "⁶⁹Ga", "count": 1, "place_Å": "2.85 0.04 2.85", "from_the_nearest_atom_with_the_most_spin_Å": 4.03, "neighbours": "4 As at 2.45 to 2.46 Å", "spin_on_each_atom": {"HSE06": 0.024, "DD-PBE0": 0.027, "r²SCAN": 0.027, "PBEsol": 0.029, "PBEsol on the mesh": 0.028}, "spin_in_its_sphere_in_HSE06": {"s": 0.011, "p": 0.009, "d": 0.002}, "isotropic_a_MHz": {"DD-PBE0": 101, "r²SCAN": 98.6, "PBEsol": 109, "PBEsol on the mesh": 87.1}, "axial_b_MHz": {"HSE06": 2.15, "DD-PBE0": 2.06, "r²SCAN": 2.39, "PBEsol": 1.83, "PBEsol on the mesh": 2.08}, "principal_values_in_HSE06_MHz": [91.6, 85.6, 84.7], "axis_of_b_in_HSE06": "-0.43 0.80 -0.43"}, {"nucleus": "⁶⁹Ga", "count": 4, "place_Å": "-2.82 0.03 2.89", "from_the_nearest_atom_with_the_most_spin_Å": 4.04, "neighbours": "4 As at 2.43 to 2.46 Å", "spin_on_each_atom": {"HSE06": 0.027, "DD-PBE0": 0.029, "r²SCAN": 0.028, "PBEsol": 0.03, "PBEsol on the mesh": 0.028}, "spin_in_its_sphere_in_HSE06": {"s": 0.009, "p": 0.008, "d": 0.004}, "isotropic_a_MHz": {"HSE06": 66.3, "DD-PBE0": 72.8, "r²SCAN": 74.7, "PBEsol": 75.1, "PBEsol on the mesh": 77.3}, "axial_b_MHz": {"HSE06": 2.34, "DD-PBE0": 2.33, "r²SCAN": 2.57, "PBEsol": 2.21, "PBEsol on the mesh": 1.94}, "principal_values_in_HSE06_MHz": [71.0, 64.4, 63.5], "axis_of_b_in_HSE06": "-0.40 0.78 0.48"}, {"nucleus": "⁷⁵As", "count": 2, "place_Å": "-1.35 -1.30 1.50", "from_the_nearest_atom_with_the_most_spin_Å": 2.4, "neighbours": "1 Ru at 2.40 Å and 3 Ga at 2.43 to 2.47 Å", "spin_on_each_atom": {"HSE06": 0.07, "DD-PBE0": 0.085, "r²SCAN": 0.077, "PBEsol": 0.091, "PBEsol on the mesh": 0.086}, "spin_in_its_sphere_in_HSE06": {"s": 0.004, "p": 0.004, "d": 0.007}, "isotropic_a_MHz": {"HSE06": 52.9, "DD-PBE0": 51.3, "r²SCAN": 57.4, "PBEsol on the mesh": 48.1}, "axial_b_MHz": {"HSE06": 4.82, "DD-PBE0": 7.39, "r²SCAN": 6.29, "PBEsol": 8.83, "PBEsol on the mesh": 7.54}, "principal_values_in_HSE06_MHz": [62.5, 48.9, 47.1], "axis_of_b_in_HSE06": "-0.60 -0.38 0.70", "quadrupole_coupling_eQVzz/h_MHz": {"HSE06": -71.7, "DD-PBE0": -61.9, "r²SCAN": -63.2, "PBEsol": -56.0, "PBEsol on the mesh": -50.8}, "η_in_HSE06": 0.28}, {"nucleus": "⁶⁹Ga", "count": 2, "place_Å": "2.82 2.82 0.03", "from_the_nearest_atom_with_the_most_spin_Å": 3.98, "neighbours": "4 As at 2.46 to 2.48 Å", "spin_on_each_atom": {"HSE06": 0.012, "DD-PBE0": 0.014, "r²SCAN": 0.014, "PBEsol": 0.016, "PBEsol on the mesh": 0.018}, "spin_in_its_sphere_in_HSE06": {"s": 0.005, "p": 0.005}, "isotropic_a_MHz": {"HSE06": 45.0, "DD-PBE0": 50.6, "r²SCAN": 49.8, "PBEsol": 54.6, "PBEsol on the mesh": 62.5}, "axial_b_MHz": {"HSE06": 1.27, "DD-PBE0": 1.34, "r²SCAN": 1.5, "PBEsol": 1.33, "PBEsol on the mesh": 1.26}, "principal_values_in_HSE06_MHz": [47.5, 43.8, 43.6], "axis_of_b_in_HSE06": "-0.47 -0.55 0.69"}, {"nucleus": "⁷⁵As", "count": 2, "place_Å": "-4.23 4.31 -1.38", "from_the_nearest_atom_with_the_most_spin_Å": 6.2, "neighbours": "4 Ga at 2.45 to 2.46 Å", "spin_on_each_atom": {"HSE06": 0.016, "DD-PBE0": 0.018, "r²SCAN": 0.019, "PBEsol": 0.02, "PBEsol on the mesh": 0.02}, "spin_in_its_sphere_in_HSE06": {"s": 0.003, "p": 0.006}, "isotropic_a_MHz": {"PBEsol": 55.3, "PBEsol on the mesh": 41.2}, "axial_b_MHz": {"HSE06": 2.35, "DD-PBE0": 2.48, "r²SCAN": 2.64, "PBEsol": 2.47, "PBEsol on the mesh": 2.87}, "principal_values_in_HSE06_MHz": [43.9, 37.3, 36.4], "axis_of_b_in_HSE06": "0.55 -0.56 0.62", "quadrupole_coupling_eQVzz/h_MHz": {"PBEsol": 1.99, "PBEsol on the mesh": -4.53}, "η_in_HSE06": 0.37}], "agreement_between_methods": {"about": "Each is against HSE06. The overlap is 1 − Σ|s − s′|/Σ(|s| + |s′|) over all atoms, and is 1 where their spins are the same. The counts and the mean are over the shells above that have a principal value of 5 MHz or more in HSE06, and the mean is of the changes' sizes, in the principal value whose axis lies nearest to that of HSE06's largest.", "DD-PBE0": {"overlap_of_the_atoms'_spins": 0.91, "shells_with_the_same_sign_of_a": "8 of 8", "same_strongest_shell": false, "mean_change_in_the_largest_principal_value_percent": 12}, "r²SCAN": {"overlap_of_the_atoms'_spins": 0.95, "shells_with_the_same_sign_of_a": "8 of 8", "same_strongest_shell": true, "mean_change_in_the_largest_principal_value_percent": 11}, "PBEsol": {"overlap_of_the_atoms'_spins": 0.83, "shells_with_the_same_sign_of_a": "8 of 8", "same_strongest_shell": false, "mean_change_in_the_largest_principal_value_percent": 21}}, "host_crystal": {"space_group": "F-43m", "primitive_cell_Å": ["2.8340 -2.8341 0.0000", "-2.8340 0.0000 -2.8340", "2.8340 2.8341 0.0000"], "supercell_matrix": [[3, 6, 3], [3, 0, 3], [3, 0, -3]], "nearest_image_Å": 17}, "run_times": ["a rough start in PBEsol or PBEsol+U, an HSE06 relaxation, and the couplings in HSE06 and then in the three other methods, and in PBEsol on a mesh, in VASP (216 atoms): 51,153 s on 32 vCPUs (AMD EPYC).", "a rough start in PBEsol or PBEsol+U and an HSE06 relaxation of the other state, in VASP (216 atoms): 6,468 s on 32 vCPUs (AMD EPYC)."]}